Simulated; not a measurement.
{"formula": "In7GaO12", "space_group": "C2/c", "property": "core-level shift in X-ray photoemission", "of": {"line": "In 3d", "reference": "indium, in space group 139"}, "method": {"name": "r²SCAN without spin–orbit coupling, with a core electron taken out of one atom in a supercell of 40 atoms, and the valence electrons relaxed (ΔSCF). Our own script subtracts the reference crystal's result", "program": "VASP 6.6.1, with our DFT code and pydefect 0.10.1 for a charged supercell's images", "known_error": "In our tests on 16 lines of oxides with a gap, 11 shifts were 0.4 to 1.5 eV above the measured ones, by 1.1 on average, and the others, which were Ti's and those of the narrow-gap Bi₂O₂Se, were up to 0.8 below them."}, "notes": ["The hole leaves the supercell charged. The screening part includes a correction of +0.61 eV for its periodic images, with the electrons' permittivity of 4.3 that our DFT code gives in r²SCAN.", "Counted from the valence band's top, as the known error's measurements of such crystals are too, a shift tells as much of that top as of the atom's charge. Counted from the Fermi level, as most spectra are, the line would lie higher by up to that top's real distance from the conduction band. The top is r²SCAN's, whose error differs between kinds of state, so a small shift between two crystals with unlike tops may be the functional's.", "The sites of In are numbered as the structure lists them, and a value without a site is the mean over its atoms.", "A positive shift is a higher binding energy than the reference's. The initial-state part is from the level's depth in the ground state, and the screening part is positive where the hole is screened less well than in the reference. Satellites, vibrations and surfaces are left out.", "The level's depth is from the crystal's own cell, and the screening part from two runs of the supercell with the same settings, with the hole and without. There the hole's atom is a species of its own, and the others may have softer PAW files.", "The reference was calculated at its measured structure.", "The remaining notes are on the crystal's structure and ground state.", "The gap of an oxide of Zn, Cd, In or tetravalent Sn in r²SCAN is often half the real one."], "values": {"binding_energy_from_the_valence_band_top_eV": 442.45, "binding_energy_shift_eV": -1.45, "initial_state_part_eV": -3.14, "screening_part_eV": 1.69, "binding_energy_from_the_valence_band_top_by_site_eV": {"In1": 442.52, "In2": 442.47, "In3": 442.41, "In4": 442.44, "In5": 442.44}, "binding_energy_shift_by_site_eV": {"In1": -1.38, "In2": -1.43, "In3": -1.49, "In4": -1.46, "In5": -1.46}, "initial_state_part_by_site_eV": {"In1": -3.07, "In2": -3.12, "In3": -3.17, "In4": -3.15, "In5": -3.15}, "screening_part_by_site_eV": {"In1": 1.69, "In2": 1.69, "In3": 1.69, "In4": 1.69, "In5": 1.69}, "counted_from": "the valence band's top", "reference_counted_from": "the Fermi level"}, "structure": {"cell": {"a": 14.171, "b": 10.045, "c": 10.043, "beta": 134.84}, "sites": [["In", "4a", 0, 0, 0], ["In", "4e", 0, 0.2204, 0.25], ["In", "4e", 0, 0.7093, 0.25], ["In", "8f", 0.2148, 0.2512, 0.7178], ["In", "8f", 0.2446, 0.4973, 0.5299], ["Ga", "4b", 0, 0.5, 0], ["O", "8f", 0.0841, 0.3729, 0.4545], ["O", "8f", 0.098, 0.1341, 0.7419], ["O", "8f", 0.1269, 0.3665, 0.0392], ["O", "8f", 0.1336, 0.4155, 0.7617], ["O", "8f", 0.1346, 0.1396, 0.2293], ["O", "8f", 0.1398, 0.0983, 0.5065]], "relaxed_in": "r²SCAN", "starting_structure": "an ordered model of a disordered alloy, made by putting other elements into a structure from the Materials Project or the Crystallography Open Database and relaxing it with the learned potential PET-OMat"}, "ground_state": {"method": "r²SCAN", "program": "our DFT code", "energy_above_hull_meV_per_atom": 19, "magnetic_order": "none"}, "run_times": {"this_property": ["Our DFT code, r²SCAN DFPT permittivity and Born charges with their ground state (40 atoms, 32 k-points, further k-points of its own for the field's response): 3.4 min on 16 vCPUs (AMD EPYC).", "pydefect, image-charge correction: 2 s on 4 vCPUs (Intel Xeon).", "Its runs, timed or not, include those on its reference."]}}